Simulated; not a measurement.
{"formula": "Y2PdPt3In2", "space_group": "P3m1", "property": "optical response and colour of a metal", "method": {"name": "r²SCAN", "program": "dft", "known_error": "In our tests on 21 metals, its reflectance near 633 nm missed the measured one by 4 percentage points in the median, but by 19 to 28 in copper, TiN and AuAl₂, and in an earlier test by 38 in VN."}, "notes": ["The spectrum is that of independent particles, without local fields or spin–orbit coupling. The free electrons' damping isn't calculated, but taken as 0.1 eV. The transitions between bands are smeared by 0.1 eV, and their lifetimes, which would smooth peaks and dips, are left out.", "A reflectance is a flat surface's at normal incidence, and the colour is that of its mirror reflection in daylight. They and ε are means over polarisations. The film is free-standing and has that mean ε, and the sunlight is AM1.5G. The sphere is far smaller than the wavelength, and a value for a range is a mean over photon energy.", "The lowest plasmon is taken as the first energy at which ε₁ rises through zero with an ε₂ under 2, or under 5 if that zero is sharp. The strongest peak of energy loss can lie far higher. Over 8 eV ε₁ often grazes zero, so the plasmon can be many eV wide, and another zero could have counted. Its energy hasn't been tested against measurement."], "structure": {"cell": {"a": 4.553, "c": 8.999}, "sites": [["Y", "1a", 0, 0, 0], ["Y", "1b", "1/3", "2/3", 0.4949], ["Pd", "1a", 0, 0, 0.6612], ["Pt", "1a", 0, 0, 0.341], ["Pt", "1b", "1/3", "2/3", 0.1568], ["Pt", "1b", "1/3", "2/3", 0.8348], ["In", "1c", "2/3", "1/3", 0.2491], ["In", "1c", "2/3", "1/3", 0.7502]], "relaxed_in": "r²SCAN", "starting_structure": "a calculated one from the Open Quantum Materials Database"}, "values": {"unscreened_plasma_energy_of_free_electrons_eV": 4.68, "least_unscreened_plasma_energy_over_polarisations_eV": 3.8, "polarisation_of_plasmon_and_onset": "across c", "lowest_plasmon_eV": 12.21, "interband_onset_eV": null, "reflectance_percent": {"450 nm": 42, "550 nm": 47, "633 nm": 55, "650 nm": 57}, "permittivity_at_633_nm": {"ε1": -4.1, "ε2": 11}, "interband_ε2": {"0.5 eV": 95, "0.75 eV": 48, "1 eV": 26, "1.25 eV": 23, "1.5 eV": 14, "2 eV": 11, "3 eV": 9.5, "5 eV": 8.7}, "plasmonic_quality_−ε1/ε2_at_633_nm": 0.37, "colour_CIELAB": {"L*": 75, "a*": 2, "b*": 5, "C*": 5}, "sunlight_absorbed_by_an_opaque_piece_percent": 39, "daylight_through_a_10_nm_film_percent": 37, "width_of_hyperbolic_range_eV": 0.0, "absorption_of_a_small_sphere_in_water_um2_per_um3": {"400 to 700 nm": 23, "700 to 1350 nm": 5.8}, "mean_interband_ε2_from_800_to_2500_nm": 36}, "ground_state": {"method": "r²SCAN", "program": "dft", "energy_above_hull_meV_per_atom": 0, "magnetic_order": "none"}, "notes_on_the_results": {"notes": ["The free electrons' plasma energy is 4.68 eV (5.1 across c and 3.8 along c). The plasmon is given for light polarised across c, where the crystal conducts best. That polarisation's ε₁ first rises through zero at 2.92 eV, but with an ε₂ of 9.4 that is too damped to count as a plasmon. The lowest zero that is sharp, or has little loss, is the plasmon at 12.21 eV.", "Up to 8 eV, the mean ε₂ of the transitions between bands has a local peak of 9.0 at 5.1 eV. For light polarised across c, the ε₂ of the transitions between bands is already over 1 at 0.3 eV, the lowest energy that is looked at, so no onset is given. A clear window, in which it stays under 1 just above the plasmon, is looked for only where the plasmon lies under 5 eV.", "At 633 nm, depending on the polarisation, it reflects 57% across c and 51% along c, a contrast of 6 points.", "The absorption of a small sphere of it in water has no strong, clear peak between 0.5 and 5 eV. The sphere's plasmon needs ε₁ near −3.5 and a small ε₂.", "From 6.88 eV to 7.42 eV, ε₁ is negative for one polarisation and positive for another, and that is the widest of several such stretches. But to count as hyperbolic it has to be larger in size than ε₂ in both, and no such range is 0.05 eV wide. Within that stretch it comes nearest at 7.24 eV, where ε is −0.84 + 4.8i across c and 0.59 + 5.2i along c."]}, "run_times": {"this_property": ["r²SCAN single point with independent-particle optics (8 atoms, 450 k-points, 139 bands, k·p interpolation between the k-points): 2.0 min on 4 vCPUs (AMD EPYC)."]}}